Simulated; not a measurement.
{"material": "amorphous SiO₂/largely crystalline HfO₂ with an oxide layer of 75% Zr and 25% Nb", "family": "dipole layers between amorphous silica and largely crystalline hafnia", "design": {"dopant": "Nb", "codopant": "Zr", "share": 75}, "added_cations_1e14_per_cm2": {"Nb": 1.81, "Zr": 5.44}, "method": "Learned potentials made this structure. NEP89 quenched the two films, and PET-MAD relaxed them, and then, with every mass set to 25 u, melted the middle of the stack at 5000 K, held it at 3200 K for 4.5 ps, cooled it to 1400 K in 9 ps and then to 100 K, and relaxed it. r²SCAN at 500 eV (PAW, Γ point, dipole correction) then relaxed it for up to 12 steps, towards 0.12 eV/Å. Atoms tagged 0 stayed where the potentials put them, and those tagged 2 moved as one body. The undoped stacks' and crystalline oxides' values were calculated beforehand in the DFT code, with the same PAW files. A threshold shift is the vacuum step of a blank, which is the same stack with a layer of HfO₂, less this stack's.", "check_against_measurements": "This method missed its check: for six elements, differences between mean shifts were 0.32 V off, where 0.25 was allowed and predicting no change gives 0.44. That supports a large change's direction, and not its size. The other quantities are unchecked. No measured shift was compared for Nb. No measured shift was compared for Zr.", "limits": "There is no silicon channel, gate metal or fixed charge, and the layer was put at the interface by hand. The potentials have no explicit long-range electrostatics. PET-MAD's energies favour large dipoles more than r²SCAN's do, so it probably exaggerates differences between layers. The slab's free faces can set its gap. The melt's height is fixed by an assumed volume for each oxide, which the added thickness mostly repeats.", "note": "This is one small glass. Its step scatters from glass to glass by 0.6 to 1.2 V, depending on the layer, so only the mean of many is a prediction. A state's shares are as the DFT code divides it among the atoms, and another division would give other shares.", "zero_of_the_shifts": "The blank only adds HfO₂ to HfO₂, which should shift nothing, yet its vacuum step lies 0.26 ± 0.05 V from that of the stack with no layer, for an unknown cause. So the zero of these shifts is unsure by about that much, and those from the blank were mostly more negative than the measured ones. This layer's mean shift is negative from the blank and positive from the stack with no layer, so the calculation doesn't show which way it moves a threshold.", "threshold_shift_of_all_cells_V": {"mean": -0.087, "standard_error": 0.065, "cells": 128, "mean_from_the_stack_with_no_layer": 0.178}, "r2SCAN": {"vacuum_step_hafnia_less_silica_eV": -1.76, "slab_gap_eV": 3.964, "highest_filled_state_shares": {"Si": 0.01, "O": 0.95, "Hf": 0.01, "Zr": 0.02, "Nb": 0.01}, "lowest_empty_state_shares": {"Si": 0.0, "O": 0.33, "Hf": 0.02, "Zr": 0.12, "Nb": 0.52}, "threshold_shift_V": 0.341, "largest_force_left_eV_per_angstrom": 0.09, "dopants": {"Nb": {"effective_coordination_number": 4.27, "oxygen_bond_angstrom": 1.883, "share_of_its_oxygens_on_Si": 0.22, "share_of_its_oxygens_on_Hf": 0.11}, "Zr": {"effective_coordination_number": 5.04, "oxygen_bond_angstrom": 2.058, "share_of_its_oxygens_on_Si": 0.29, "share_of_its_oxygens_on_Hf": 0.42}}, "Si_O_Si_bridges": 43, "oxygens_on_one_Si": 10, "O_O_bonds": 0}, "structure_from_the_learned_potentials": {"cell_angstrom": [10.5, 10.5, 29.0], "elements": "Si O O Si Si Si Si O O Si Si O Si O O O O O O Si O O Si O O O O Si O Si O Si O O O O O O Si O O O Si O Si O Si Si O Si O Si Si O O Si O O O O O O O Si O Si O O O O O O O O O Hf Hf Hf O O O Hf O Hf O Hf O Hf Hf Hf O O O Hf O O Hf Hf O O Hf Hf O O O Hf O O Hf O O Hf O O O O O Hf Hf O O Hf O O Hf O O Hf Hf O O O O O O O O O O O Hf O O O Zr Zr O O Zr Zr O O O O Nb O O O Zr Nb O O O O Zr O O O O", "tags": "0001100000110101011101100110010111110111010011111000110111100100101010101212122222122221221121121121212111221112112121221122122221112112112111221111111111111111111111111", "positions_angstrom": [[0.76, 0.581, 5.752], [4.452, 4.374, 7.918], [8.65, 3.185, 6.641], [2.629, 5.288, 15.031], [9.69, 5.073, 10.319], [4.683, 7.5, 6.451], [5.706, 1.906, 5.844], [0.191, 9.733, 6.459], [2.17, 0.05, 5.099], [8.631, 1.666, 6.052], [7.81, 7.211, 10.443], [4.295, 6.173, 9.967], [9.533, 9.768, 7.601], [7.68, 7.109, 14.483], [4.379, 6.017, 5.839], [0.528, 5.045, 11.295], [1.183, 1.844, 6.677], [1.22, 1.612, 10.205], [10.097, 8.144, 16.11], [8.288, 0.87, 12.269], [5.341, 3.475, 5.58], [5.628, 10.238, 9.394], [8.41, 3.844, 12.693], [3.704, 10.429, 7.354], [3.813, 7.754, 7.807], [6.251, 2.196, 16.275], [9.332, 6.667, 10.23], [9.352, 4.511, 7.245], [2.787, 3.875, 5.941], [0.538, 5.149, 12.961], [4.206, 8.718, 5.461], [6.911, 6.233, 13.365], [10.304, 10.109, 8.968], [7.317, 4.667, 13.565], [8.52, 4.303, 11.147], [6.847, 0.286, 11.808], [7.197, 1.58, 5.302], [7.624, 8.816, 10.441], [3.528, 4.855, 9.241], [3.259, 3.715, 10.413], [8.646, 0.603, 7.294], [2.332, 8.041, 12.535], [1.56, 3.396, 6.888], [2.054, 3.38, 8.434], [3.24, 7.196, 9.194], [4.971, 6.73, 18.44], [2.174, 9.164, 11.37], [2.516, 2.435, 9.685], [2.647, 8.467, 9.983], [7.62, 7.162, 7.6], [9.89, 1.242, 5.059], [4.726, 0.668, 8.384], [6.266, 9.658, 10.803], [1.935, 4.678, 13.671], [8.622, 8.436, 7.597], [0.105, 0.4, 10.334], [7.066, 6.751, 9.068], [3.714, 1.432, 9.376], [3.917, 4.374, 15.452], [9.582, 4.357, 8.841], [0.354, 4.46, 6.61], [9.12, 0.18, 13.48], [4.675, 0.869, 5.125], [4.265, 4.461, 6.294], [9.265, 1.005, 10.966], [3.661, 10.243, 5.729], [2.279, 5.904, 8.806], [8.454, 5.859, 7.016], [1.247, 1.952, 13.74], [5.608, 1.663, 7.461], [7.89, 2.35, 12.74], [6.298, 7.531, 6.713], [7.511, 1.541, 20.151], [6.521, 1.554, 23.939], [7.182, 10.354, 18.304], [5.083, 1.553, 22.413], [8.616, 10.253, 19.844], [10.338, 5.049, 22.409], [6.195, 10.302, 22.126], [8.966, 5.048, 23.877], [3.669, 6.809, 21.934], [10.333, 1.553, 22.41], [6.904, 5.102, 16.624], [5.081, 8.555, 22.419], [3.667, 10.306, 21.931], [7.668, 10.302, 23.511], [8.928, 3.293, 21.926], [3.548, 6.782, 19.863], [7.671, 6.801, 23.511], [7.672, 3.298, 23.509], [2.08, 10.388, 18.156], [10.371, 6.774, 18.374], [3.71, 8.558, 23.891], [0.682, 4.861, 17.98], [7.526, 5.211, 19.762], [8.921, 6.803, 21.927], [3.322, 10.314, 19.845], [6.073, 1.537, 18.688], [1.269, 8.554, 23.938], [10.04, 4.943, 20.203], [2.418, 6.803, 23.516], [8.712, 3.311, 19.875], [6.204, 3.302, 22.118], [2.253, 1.55, 20.043], [9.8, 3.166, 18.08], [3.301, 3.353, 19.725], [0.955, 3.301, 22.118], [6.527, 5.049, 23.939], [0.772, 1.48, 18.475], [10.058, 1.619, 20.214], [7.542, 8.516, 20.112], [2.42, 3.301, 23.512], [2.955, 6.849, 14.675], [2.299, 8.357, 19.548], [0.948, 6.803, 22.125], [4.788, 8.636, 20.24], [0.946, 10.304, 22.125], [8.835, 6.876, 19.799], [2.416, 10.304, 23.515], [8.962, 8.553, 23.881], [9.529, 5.081, 16.459], [6.082, 8.611, 18.524], [3.711, 1.554, 23.887], [3.676, 3.3, 21.93], [6.009, 4.985, 18.454], [6.196, 6.804, 22.128], [1.275, 5.05, 23.938], [10.332, 8.554, 22.411], [5.087, 5.05, 22.414], [9.975, 10.244, 18.344], [7.292, 3.178, 18.348], [10.097, 8.558, 20.251], [8.918, 10.304, 21.924], [4.724, 4.96, 20.298], [5.269, 8.663, 16.673], [6.522, 8.552, 23.941], [4.781, 1.565, 20.268], [1.242, 9.98, 14.367], [1.269, 1.556, 23.94], [4.493, 2.098, 13.761], [0.716, 8.655, 18.17], [4.722, 3.301, 18.253], [3.715, 5.052, 23.883], [8.961, 1.548, 23.884], [8.219, 3.508, 16.516], [1.138, 8.004, 14.741], [7.271, 6.65, 11.843], [9.856, 4.109, 13.378], [3.634, 9.681, 16.562], [8.55, 6.809, 16.225], [7.69, 7.344, 17.963], [3.413, 1.24, 15.94], [5.331, 6.397, 13.551], [4.635, 10.458, 18.306], [4.614, 2.609, 15.514], [5.233, 8.75, 11.668], [1.655, 5.343, 16.323], [3.915, 9.575, 14.468], [2.899, 0.75, 13.669], [10.408, 1.112, 14.707], [0.525, 1.169, 16.425], [3.048, 10.451, 11.873], [0.194, 6.601, 13.613], [2.1, 8.351, 16.638], [4.248, 7.986, 13.242], [0.672, 9.722, 11.288], [2.289, 5.296, 19.376], [8.993, 2.291, 15.201], [1.876, 3.178, 18.194]]}, "structure_after_r2SCAN": {"cell_angstrom": [10.5, 10.5, 29.0], "elements": "Si O O Si Si Si Si O O Si Si O Si O O O O O O Si O O Si O O O O Si O Si O Si O O O O O O Si O O O Si O Si O Si Si O Si O Si Si O O Si O O O O O O O Si O Si O O O O O O O O O Hf Hf Hf O O O Hf O Hf O Hf O Hf Hf Hf O O O Hf O O Hf Hf O O Hf Hf O O O Hf O O Hf O O Hf O O O O O Hf Hf O O Hf O O Hf O O Hf Hf O O O O O O O O O O O Hf O O O Zr Zr O O Zr Zr O O O O Nb O O O Zr Nb O O O O Zr O O O O", "tags": "0001100000110101011101100110010111110111010011111000110111100100101010101212122222122221221121121121212111221112112121221122122221112112112111221111111111111111111111111", "positions_angstrom": [[0.76, 0.581, 5.752], [4.452, 4.374, 7.918], [8.65, 3.185, 6.641], [2.648, 5.214, 14.925], [9.7, 5.079, 10.293], [4.683, 7.5, 6.451], [5.706, 1.906, 5.844], [0.191, 9.733, 6.459], [2.17, 0.05, 5.099], [8.631, 1.666, 6.052], [7.858, 7.229, 10.413], [4.21, 6.18, 9.971], [9.533, 9.768, 7.601], [7.718, 7.136, 14.409], [4.379, 6.017, 5.839], [0.544, 4.991, 11.24], [1.183, 1.844, 6.677], [1.208, 1.619, 10.198], [10.13, 8.088, 15.968], [8.229, 0.868, 12.181], [5.341, 3.475, 5.58], [5.64, 10.211, 9.334], [8.402, 3.814, 12.626], [3.704, 10.429, 7.354], [3.813, 7.754, 7.807], [6.274, 2.11, 16.042], [9.377, 6.682, 10.199], [9.352, 4.511, 7.245], [2.787, 3.875, 5.941], [0.546, 5.033, 12.898], [4.206, 8.718, 5.461], [6.948, 6.244, 13.314], [10.315, 10.109, 8.956], [7.379, 4.684, 13.536], [8.503, 4.34, 11.107], [6.793, 0.265, 11.746], [7.197, 1.58, 5.302], [7.668, 8.834, 10.392], [3.496, 4.841, 9.221], [3.243, 3.715, 10.411], [8.646, 0.603, 7.294], [2.249, 7.983, 12.439], [1.56, 3.396, 6.888], [2.054, 3.38, 8.434], [3.169, 7.17, 9.144], [4.958, 6.61, 18.256], [2.081, 9.121, 11.29], [2.512, 2.431, 9.683], [2.488, 8.42, 9.893], [7.62, 7.162, 7.6], [9.89, 1.242, 5.059], [4.726, 0.668, 8.384], [6.273, 9.626, 10.727], [1.941, 4.556, 13.596], [8.622, 8.436, 7.597], [0.073, 0.426, 10.312], [7.079, 6.745, 9.07], [3.719, 1.434, 9.38], [3.957, 4.332, 15.338], [9.582, 4.357, 8.841], [0.354, 4.46, 6.61], [9.076, 0.134, 13.35], [4.675, 0.869, 5.125], [4.265, 4.461, 6.294], [9.216, 1.049, 10.889], [3.661, 10.243, 5.729], [2.248, 5.869, 8.729], [8.454, 5.859, 7.016], [1.249, 1.866, 13.538], [5.608, 1.663, 7.461], [7.807, 2.346, 12.652], [6.298, 7.531, 6.713], [7.452, 1.419, 19.963], [6.445, 1.43, 23.732], [7.141, 10.237, 18.112], [5.007, 1.429, 22.206], [8.573, 10.134, 19.638], [10.262, 4.924, 22.202], [6.119, 10.178, 21.92], [8.89, 4.923, 23.67], [3.593, 6.684, 21.727], [10.257, 1.428, 22.203], [6.929, 5.026, 16.472], [5.005, 8.43, 22.212], [3.591, 10.182, 21.724], [7.592, 10.177, 23.304], [8.852, 3.169, 21.719], [3.513, 6.656, 19.657], [7.595, 6.677, 23.305], [7.596, 3.174, 23.302], [2.034, 10.265, 17.955], [10.32, 6.662, 18.174], [3.634, 8.434, 23.684], [0.641, 4.742, 17.823], [7.484, 5.103, 19.549], [8.845, 6.679, 21.72], [3.268, 10.178, 19.639], [6.036, 1.409, 18.508], [1.193, 8.429, 23.731], [9.995, 4.817, 19.996], [2.342, 6.679, 23.309], [8.656, 3.192, 19.674], [6.128, 3.177, 21.911], [2.206, 1.417, 19.846], [9.752, 3.036, 17.899], [3.263, 3.22, 19.517], [0.879, 3.176, 21.911], [6.451, 4.925, 23.732], [0.732, 1.361, 18.293], [9.995, 1.49, 20.021], [7.482, 8.401, 19.938], [2.344, 3.176, 23.306], [2.953, 6.758, 14.503], [2.265, 8.22, 19.323], [0.872, 6.678, 21.918], [4.734, 8.515, 20.042], [0.87, 10.18, 21.918], [8.781, 6.773, 19.6], [2.34, 10.18, 23.308], [8.886, 8.429, 23.675], [9.546, 4.951, 16.279], [6.044, 8.489, 18.329], [3.635, 1.429, 23.681], [3.6, 3.175, 21.723], [5.967, 4.852, 18.24], [6.12, 6.68, 21.921], [1.199, 4.926, 23.732], [10.256, 8.429, 22.204], [5.011, 4.926, 22.208], [9.937, 10.134, 18.138], [7.234, 3.061, 18.164], [10.039, 8.45, 20.044], [8.842, 10.179, 21.718], [4.681, 4.817, 20.085], [5.237, 8.544, 16.492], [6.446, 8.428, 23.734], [4.724, 1.461, 20.064], [1.254, 9.924, 14.248], [1.193, 1.432, 23.733], [4.457, 2.076, 13.613], [0.676, 8.544, 17.936], [4.671, 3.162, 18.007], [3.639, 4.928, 23.676], [8.885, 1.424, 23.677], [8.212, 3.398, 16.344], [1.159, 7.927, 14.568], [7.321, 6.675, 11.809], [9.875, 3.971, 13.285], [3.623, 9.583, 16.364], [8.614, 6.714, 16.094], [7.694, 7.28, 17.78], [3.419, 1.162, 15.777], [5.365, 6.385, 13.487], [4.598, 10.345, 18.119], [4.613, 2.548, 15.38], [5.239, 8.673, 11.53], [1.686, 5.287, 16.219], [3.923, 9.493, 14.287], [2.913, 0.709, 13.513], [10.42, 1.029, 14.531], [0.545, 1.116, 16.245], [3.043, 10.356, 11.745], [0.173, 6.473, 13.557], [2.111, 8.238, 16.444], [4.227, 7.904, 13.071], [0.604, 9.749, 11.292], [2.25, 5.173, 19.203], [9.006, 2.191, 15.05], [1.83, 3.063, 18.019]]}, "run_times": ["melt and quench of 2 cells with the learned potential PET-MAD, 64 runs (169 atoms): 2,537 to 5,374 s each on 4 vCPUs (AMD EPYC, Intel Xeon).", "r²SCAN relaxation, 128 runs (169 atoms): 93 to 1,081 s each on 16 vCPUs (AMD EPYC, Intel Xeon).", "HSE06 single point, 4 runs (169 atoms): 486 to 819 s each on 16 vCPUs (AMD EPYC, Intel Xeon)."]}